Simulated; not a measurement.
{"formula": "CsMgZnF6", "space_group": "Imma", "property": "band gap", "method": {"name": "HSE06, without phonons or spin–orbit coupling", "program": "dft", "known_error": "We have no test on such magnets, and in our tests on 44 magnetic insulators of 3d metals HSE06 missed the measured gap by 0.7 eV on average."}, "notes": ["The least direct gap is taken within one spin.", "Coordinates of k are in the reciprocal axes of the conventional cell.", "The remaining notes are on the crystal's structure and ground state.", "Without a U, r²SCAN can turn an insulating oxide or halide with moments into a metal.", "r²SCAN can give a metal moments that are too large, or that the real one lacks, and can choose the wrong order."], "values": {"band_gap_eV": 0.43, "gap_type": "indirect", "valence_top_at": "Γ", "conduction_bottom_at": "zone-boundary point k = (0, 0, 1)", "least_direct_gap_eV": 0.54, "least_direct_gap_at": "Γ", "sizes_of_the_largest_moments_within_atomic_spheres_μB": {"Zn": 0.32, "F": 0.17}}, "structure": {"cell": {"a": 7.179, "b": 7.417, "c": 10.196}, "sites": [["Cs", "4e", 0, 0.25, 0.6221], ["Mg", "4c", 0.25, 0.25, 0.25], ["Zn", "4a", 0, 0, 0], ["F", "4e", 0, 0.25, 0.3213], ["F", "4e", 0, 0.25, 0.9362], ["F", "16j", 0.1906, 0.0513, 0.125]], "relaxed_in": "r²SCAN", "starting_structure": "a calculated one from the Alexandria database"}, "ground_state": {"method": "r²SCAN", "program": "dft", "energy_above_hull_meV_per_atom": 13, "band_gap_eV": 0.0, "magnetic_order": "ferromagnetic"}, "notes_on_the_results": {"notes": ["Both edges belong to the minority spin."]}, "run_times": {"this_property": ["HSE06 single point with band energies, 2 runs (18 atoms, 4×4×4 k-mesh, spin-polarised): 46 s (bands at 4 k-points) and 79 s (bands at 8 k-points) on 16 vCPUs."]}}